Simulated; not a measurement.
{"step": "CH2N* → HCN* + H*", "face": "Rh(111)", "about": "Part of a network of reactions for the thermal atomic layer deposition of Rh on itself. The slab was cut from the crystal at rev-vdW-DF2's lattice (a = 3.811 Å), and is 6.6 Å thick, with its lowest 50% of atoms held. In rev-vdW-DF2's tests of this slab with Cl, CO and an adatom, a finer k-mesh than the energies' moved an energy of adsorption by up to 0.01 eV (0.6%), a wider cell (where the site was the same) by 0.04 eV (2.1%), and more held layers by 0.06 eV (3.0%), where the percentages are of those energies' mean size. The clean slab has no moment in rev-vdW-DF2, but r²SCAN+rVV10 has a magnetic state that is 3 meV an atom lower, which isn't used.", "method": "Plane-wave PAW DFT in our DFT code. rev-vdW-DF2 made the structures and vibrations, from starts that learned potentials proposed, and r²SCAN+rVV10, optB88-vdW and RPBE are single points on those structures. optB88-vdW is close kin to rev-vdW-DF2, so their agreement shows little, and RPBE has no dispersion, so it binds large fragments too weakly. A star marks what is adsorbed. Each fragment is alone in its cell on a clean face, where a film that grows is crowded and rough. Energies are electronic, with no zero-point energy unless they say so. The slab is Rh64, with its lowest 32 atoms held, in a cell of 1.01 nm² by 22.5 Å, with a dipole correction. Its k-mesh is 2×2 shifted for structures and 3×3 shifted for energies, which are extrapolated from a Gaussian smearing of 0.2 eV. Each energy had a search for lower electronic states. rev-vdW-DF2's also tested for a magnet, and the other methods have spin only where it found one. Wavenumbers are with the slab held still, so by the reduced mass the stretch of a bond to one of its atoms is too low, by up to about half where that atom is much the lighter. Reactants and products are each at their lowest found, and apart, from runs that aren't among those timed here. Atoms count as bonded within 1.22 times the sum of their covalent radii plus 0.1 Å, and hollows of different stacking aren't told apart.", "search": "The learned potential PET-MAD began 18 scans and 40 guesses with the bonds half made, and refined the lowest, which it also tried at 24 other places. Another learned potential climbed from 32 copies of the lowest tops. DFT tried 2 of the lowest paths, and a lower one may exist. Moves between sites and conformers are taken to be faster than the step. One calculator jumped between all these structures, which is the likely cause of any warning on its trajectory's energy.", "known_errors": ["Against 15 barriers of small molecules on Ru, Rh, Ir and NiAl, derived from measurements (three are those of functionals that match molecular beams, one of them RPBE), the mean absolute error was 0.41 eV (46% of the mean size) in rev-vdW-DF2, 0.50 (55%) in r²SCAN+rVV10, 0.35 (39%) in optB88-vdW and 0.16 (18%) in RPBE. On average rev-vdW-DF2 put the 7 from the gas 0.56 eV (77%) too low, the 5 splittings on the surface 0.29 eV (31%) too low and the 3 recombinations 0.28 eV (22%) too high. In rev-vdW-DF2, 29 differences between them of over 0.2 eV (0.87 on average) were 58% off, and 86% had the right sign. So rev-vdW-DF2 missed our pass mark (0.2 eV and 25%, with differences under 50% off and 85% right in sign). RPBE met it. Trends between faces are barely tested. No measured case had a halogen, a precursor or a large ligand, or was on Mo or a silicide.", "A random 162 steps were searched again on PET-MAD alone, about three times as hard and from another seed. In rev-vdW-DF2 its top was over 0.1 eV lower (about 14% of a typical barrier) in 24, and that much higher in 11. Only 10 of the lower ones were converged saddles that lead to the products, and those were at most 0.5 eV lower.", "As a test of the program alone, VASP made r²SCAN+rVV10 single points on the same structures for 1099 steps of smaller fragments without spin. Its barriers differed from our DFT code's by a mean 0.004 eV (0.6% of their mean size), and by at most 0.03."], "outcome": "The top is a saddle that was converged on DFT's forces, with a negative curvature along its mode. DFT relaxations from its two sides gave the structures before and after it. Those could stop at 0.05 eV/Å, so either may be a shelf and no true minimum.", "top_above_the_reactants_eV": {"rev-vdW-DF2": 0.87, "r²SCAN+rVV10": 0.84, "optB88-vdW": 0.93, "RPBE": 0.86, "range": "0.09 eV, 10% of their mean size (0.09 eV without RPBE)"}, "reaction_energy_eV": {"rev-vdW-DF2": 0.14, "r²SCAN+rVV10": 0.07, "optB88-vdW": 0.2, "RPBE": 0.16, "range": "0.13 eV, 91% of their mean size (0.13 eV without RPBE)", "signs": "agree"}, "rates": {"about": "By transition-state theory, at kT/h over the highest in free energy of the top and the two sides, with no tunnelling, diffusion or count of equivalent paths. Where two fragments meet, a constant is per site, and is to be multiplied by both coverages. The adsorbate's atoms vibrate harmonically on a rigid slab, with imaginary modes and those under 50 cm⁻¹ raised to that, which understates the entropy of what is loosely bound.", "°C": [200, 300, 400], "forward": {"rev-vdW-DF2_zero_point_change_to_the_top_eV": -0.16, "rev-vdW-DF2_prefactor_over_the_top_at_300_°C_per_s": "1.0e+13", "log10_rate_constant_per_s": {"rev-vdW-DF2": [5.4, 6.8, 7.8], "r²SCAN+rVV10": [5.7, 7.1, 8.0], "optB88-vdW": [4.8, 6.3, 7.3], "RPBE": [5.4, 6.8, 7.8], "range": [0.9, 0.8, 0.7], "range_without_RPBE": [0.9, 0.8, 0.7]}}, "backward": {"rev-vdW-DF2_zero_point_change_to_the_top_eV": 0.01, "rev-vdW-DF2_prefactor_over_the_top_at_300_°C_per_s": "8.6e+12", "log10_rate_constant_per_s": {"rev-vdW-DF2": [5.1, 6.5, 7.5], "r²SCAN+rVV10": [4.7, 6.2, 7.2], "optB88-vdW": [5.1, 6.5, 7.5], "RPBE": [5.3, 6.7, 7.7], "range": [0.6, 0.5, 0.5], "range_without_RPBE": [0.4, 0.3, 0.3]}}}, "in_rev-vdW-DF2": {"apart": {"CH2N*": "C to 1 Rh; N to 3 Rh", "HCN*": "C to 2 Rh; N to 2 Rh", "H*": "H to 3 Rh"}, "along_the_path": {"before": {"eV_against_the_top_on_the_structures_mesh": -0.83, "parting_C1–H2_Å": 1.09, "bonded": "C to 1 Rh; N to 3 Rh"}, "top": {"eV_against_the_top_on_the_structures_mesh": 0.0, "parting_C1–H2_Å": 1.43, "bonded": "C to 2 Rh; H to 1 Rh; N to 2 Rh"}, "after": {"eV_against_the_top_on_the_structures_mesh": -0.75, "parting_C1–H2_Å": 2.89, "bonded": "C to 2 Rh; H to 3 Rh; N to 2 Rh"}}, "at_the_top": {"bonds_to_the_slab_Å": {"C1–Rh(s)": [2.09, 2.19], "H2–Rh(s)": [1.65], "N4–Rh(s)": [1.98, 2.13]}, "own_bonds_Å": {"C1–H3": 1.1, "C1–N4": 1.34}, "bader_charge_e": -0.47, "bader_charges_e": {"C1": 0.3, "H2": 0.02, "H3": 0.1, "N4": -0.89}, "work_function_eV": {"clean": 5.43, "with_it": 5.17}, "d_band_centre_of_the_bonded_atoms_when_clean_eV": -1.77, "largest_move_of_a_slab_atom_Å": 0.13, "wavenumbers_cm-1": "678i 214 240 295 435 504 646 873 1147 1223 1779 2991", "structure_Å": "C1 0.00 0.00 1.74; H2 -0.80 1.19 1.74; H3 0.65 0.21 2.61; N4 -0.62 -1.18 1.63; Rh(s) 0.87 -1.17 0.11; Rh(s) -0.49 1.22 0.12; Rh(s) -1.87 -1.18 0.09"}}, "run_times": ["a search for a fragment's poses with the learned potential PET-MAD (68 atoms): 142 s on 16 vCPUs (AMD EPYC).", "a search for a step's saddles with the learned potential PET-MAD (68 atoms): 448 s on 16 vCPUs (AMD EPYC).", "rev-vdW-DF2 search for a saddle and its ends in our DFT code, with the learned potential PET-MAD choosing the steps (68 atoms): 636 s on 16 vCPUs (AMD EPYC).", "rev-vdW-DF2 relaxation of a slab in our DFT code (64 atoms): 27 s on 16 vCPUs (AMD EPYC).", "rev-vdW-DF2 single point on a slab in our DFT code, with a search for lower electronic states, 3 runs (64 to 68 atoms): 21 to 356 s each on 16 vCPUs (AMD EPYC).", "r²SCAN+rVV10 single point on a slab in our DFT code, with a search for lower electronic states, 2 runs (64 to 68 atoms): 103 to 184 s each on 16 vCPUs (AMD EPYC).", "optB88-vdW single point on a slab in our DFT code, with a search for lower electronic states, 2 runs (64 to 68 atoms): 43 to 62 s each on 16 vCPUs (AMD EPYC).", "RPBE single point on a slab in our DFT code, with a search for lower electronic states, 2 runs (64 to 68 atoms): 26 to 58 s each on 16 vCPUs (AMD EPYC).", "searches for saddles and their ends with a learned potential, and not DFT (68 atoms): 8 s on one shared H100.", "rev-vdW-DF2 force constants of an adsorbate by finite differences in our DFT code (68 atoms): 379 s on 16 vCPUs (AMD EPYC)."]}